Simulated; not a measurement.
{"formula": "Ba3CdPu2O9", "space_group": "P321", "property": "magnetic ordering temperature, exchange couplings and magnons", "method": {"name": "r²SCAN+U (U = 1 eV on Pu) fit to collinear orders' energies, with a classical Monte Carlo", "program": "The DFT code and UppASD 6.0.2", "known_error": "Our tests had too few crystals with such spins to give its error."}, "notes": ["These values belong to the calculated collinear order, which may well not be the real one, and another order would have others.", "The couplings are from the energies of collinear orders, with the relaxed crystal held. 13 runs were made, in cells of up to 30 atoms. The k-meshes have 18 to 36 points.", "The Curie–Weiss temperature is much rougher than an ordering temperature, and can have the wrong sign where couplings compete.", "With the same couplings, quantum spins S would have mean-field and Curie–Weiss temperatures (S + 1)/S times as large as these classical ones.", "With a U the couplings and magnons may still be too strong. Classical spins order too low, which can hide that in the temperature.", "The remaining notes are on the crystal's structure and ground state.", "An order of f orbitals can distort a crystal far more here than it really does.", "r²SCAN+U can choose the wrong magnetic order, or give one to a crystal that really has none."], "caution": "The crystal's structure or ground state is in some doubt; see the notes after the results.", "values": {"neel_temperature_K": null}, "structure": {"cell": {"a": 6.121, "c": 7.512}, "sites": [["Ba", "1a", 0, 0, 0], ["Ba", "2d", "1/3", "2/3", 0.3521], ["Cd", "1b", 0, 0, 0.5], ["Pu", "2d", "1/3", "2/3", 0.8345], ["O", "3e", 0.4495, 0, 0], ["O", "6g", 0.1315, 0.7832, 0.6761]], "relaxed_in": "r²SCAN+U (U = 1 eV on Pu)", "starting_structure": "a calculated one from the Alexandria database"}, "ground_state": {"method": "r²SCAN+U", "program": "dft", "energy_above_hull_meV_per_atom": 0, "magnetic_order": "antiferromagnetic"}, "notes_on_the_results": {"notes": ["Because of the f moments of Pu, none of the figures below is given as a value.", "They are fitted to E = −Σ J e·e over pairs of unit vectors, so a positive J favours parallel spins. There are 6 couplings, out to 8.7 Å, which take in those of longer bonds. Of the couplings, 1 is too small to tell from none, and taken as none. The fit misses the energies by 0.06 meV per spin, where those energies span 15 meV per spin. The spins are Pu 3.0 μB, by the orders' net moments. Spin–orbit coupling is left out, and the functional describes the f moments of Pu badly, so what follows may be far from the truth.", "The chief couplings in meV, each with the first atom's number of such neighbours and how their spins lie: Pu–Pu −4.55 (3 at 4.32 Å, opposed), +0.34 (6 at 6.12 Å, parallel), −0.37 (3 at 6.14 Å, opposed), −0.05 (3 at 7.49 Å, opposed), +0.09 (2 at 7.51 Å, parallel).", "All of one atom's couplings add up to: Pu +17.1 meV. In such a sum each counts as positive where it favours this order. In the model, parallel spins lie 15 meV per spin above this order, with the structure held.", "In the model this order is stable against every small turn, so no spiral, canting or other order lies lower.", "In a classical Monte Carlo (UppASD) it orders at 42 K, against 66 K in mean field. The Curie–Weiss temperature is −49 K for these classical spins.", "Magnons, by UppASD's linear spin-wave theory without anisotropy: their band is 12 meV wide, and long waves travel at 4.5 km/s in the fastest direction and 3.3 in the slowest.", "The remaining notes are on the crystal's structure and ground state.", "The crystal's relaxation began in space group P-3m1 with 15 atoms in the primitive cell, and didn't keep that symmetry.", "The ground state's moments on plutonium are the spins alone, without the orbital moments that spin–orbit coupling brings. The real moments on plutonium, and their order, may be quite different, or they may vanish."]}, "run_times": {"this_property": ["r²SCAN+U single point, 2 runs (15 atoms, 36 k-points, spin-polarised): 87 s to 3.7 min each on 4 vCPUs (Intel Xeon).", "r²SCAN+U single point, 11 runs (30 atoms, spin-polarised): from 55 s (36 k-points) to 9.1 min (18 k-points) on 16 vCPUs, summing to 51 min.", "UppASD, classical Heisenberg Monte Carlo temperature scan with the model's ground state and spin waves (2 spins and 17 couplings per cell, supercells of some thousands of spins): 17 s on 16 vCPUs (AMD EPYC).", "Together these used 14 vCPU-hours."]}}